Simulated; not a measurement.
{"formula": "BaPd2Sb2", "space_group": "P4/nmm", "property": "optical response and colour of a metal", "method": {"name": "r²SCAN", "program": "dft", "known_error": "In our tests on 21 metals, its reflectance near 633 nm missed the measured one by 4 percentage points in the median, but by 19 to 28 in copper, TiN and AuAl₂, and in an earlier test by 38 in VN."}, "notes": ["The spectrum is that of independent particles, without local fields or spin–orbit coupling. The free electrons' damping isn't calculated, but taken as 0.1 eV. The transitions between bands are smeared by 0.1 eV, and their lifetimes, which would smooth peaks and dips, are left out.", "A reflectance is a flat surface's at normal incidence, and the colour is that of its mirror reflection in daylight. They and ε are means over polarisations. The film is free-standing and has that mean ε, and the sunlight is AM1.5G. The sphere is far smaller than the wavelength, and a value for a range is a mean over photon energy. The dip is the lowest clear local minimum from 390 to 750 nm, and its place is only rough.", "The lowest plasmon is taken as the first energy at which ε₁ rises through zero with an ε₂ under 2, or under 5 if that zero is sharp. The strongest peak of energy loss can lie far higher. Over 8 eV ε₁ often grazes zero, so the plasmon can be many eV wide, and another zero could have counted. Its energy hasn't been tested against measurement."], "structure": {"origin_choice": 2, "cell": {"a": 4.771, "c": 10.791}, "sites": [["Ba", "2c", 0.25, 0.25, 0.2442], ["Pd", "2a", 0.75, 0.25, 0], ["Pd", "2c", 0.25, 0.25, 0.6231], ["Sb", "2b", 0.75, 0.25, 0.5], ["Sb", "2c", 0.25, 0.25, 0.8773]], "relaxed_in": "r²SCAN", "starting_structure": "a calculated one from the Materials Project"}, "values": {"unscreened_plasma_energy_of_free_electrons_eV": 4.07, "least_unscreened_plasma_energy_over_polarisations_eV": 1.74, "polarisation_of_plasmon_and_onset": "across c", "lowest_plasmon_eV": 11.93, "interband_onset_eV": null, "reflectance_percent": {"450 nm": 27, "550 nm": 41, "633 nm": 57, "650 nm": 56}, "permittivity_at_633_nm": {"ε1": -5.3, "ε2": 8.3}, "dip_in_reflectance": {"wavelength_nm": 480, "reflectance_percent": 22}, "interband_ε2": {"0.5 eV": 67, "0.75 eV": 35, "1 eV": 30, "1.25 eV": 18, "1.5 eV": 11, "2 eV": 7.4, "3 eV": 8.4, "5 eV": 7.8}, "plasmonic_quality_−ε1/ε2_at_633_nm": 0.65, "colour_CIELAB": {"L*": 71, "a*": 14, "b*": 21, "C*": 25}, "sunlight_absorbed_by_an_opaque_piece_percent": 43, "daylight_through_a_10_nm_film_percent": 58, "width_of_hyperbolic_range_eV": 0.0, "absorption_of_a_small_sphere_in_water_um2_per_um3": {"400 to 700 nm": 27, "700 to 1350 nm": 7.7}, "mean_interband_ε2_from_800_to_2500_nm": 28}, "ground_state": {"method": "r²SCAN", "program": "dft", "energy_above_hull_meV_per_atom": 0, "magnetic_order": "none"}, "notes_on_the_results": {"notes": ["The DFT code found the electrons' ground state again for the spectrum, with its own PAW datasets, at the structure that an earlier build had relaxed. The spectrum's ε₁ includes, at each photon energy, the part from the empty bands above those that are summed, and from the atoms' cores where their datasets allow that.", "The free electrons' plasma energy is 4.07 eV (4.8 across c and 1.7 along c). The plasmon is given for light polarised across c, where the crystal conducts best. That polarisation's ε₁ first rises through zero at 2.40 eV, but with an ε₂ of 4.8 that is too damped to count as a plasmon. With such a loss a zero counts only if its width is under a fifth of its energy, and this one's width is 0.73 eV. The lowest zero that is sharp, or has little loss, is the plasmon at 11.93 eV.", "Up to 8 eV, the mean ε₂ of the transitions between bands has a local peak of 8.7 at 3.2 eV. For light polarised across c, the ε₂ of the transitions between bands is already over 1 at 0.3 eV, the lowest energy that is looked at, so no onset is given. A clear window, in which it stays under 1 just above the plasmon, is looked for only where the plasmon lies under 5 eV.", "Between 0.5 and 5 eV, a small sphere of it in water absorbs with its most prominent peak at 2.22 eV, where its cross-section for each volume is 46 μm² per μm³ and ε is −1.8 + 4.4i for the polarisation that absorbs most. The sphere's plasmon needs ε₁ near −3.5 and a small ε₂.", "From 6.11 eV to 6.98 eV, ε₁ is negative for one polarisation and positive for another, and that is the widest of several such stretches. But to count as hyperbolic it has to be larger in size than ε₂ in both, and no such range is 0.05 eV wide. Within that stretch it comes nearest at 6.90 eV, where ε is −0.41 + 5.7i across c and 0.47 + 6.2i along c."]}, "run_times": {"this_property": ["r²SCAN single point with independent-particle optics (10 atoms, 256 k-points, 101 empty bands, k·p interpolation between 128 of the k-points): 44 s on 16 vCPUs (Intel Xeon)."]}}